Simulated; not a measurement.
{"formula": "Zr4Co", "space_group": "I4/m", "property": "magnetic ordering temperature, exchange couplings and magnons", "method": {"name": "r²SCAN linear response, with a classical Monte Carlo", "program": "The DFT code and UppASD 6.0.2"}, "notes": ["The spins are turned slightly, with all the electrons free to relax, and the energy is mapped on E = −Σ J e·e over pairs of unit vectors, so a positive J favours parallel spins.", "The Curie–Weiss temperature is much rougher than an ordering temperature, and can have the wrong sign where couplings compete.", "A coupling's neighbours are the number of such pairs that an atom of its first site has, on average.", "The remaining notes are on the crystal's structure and ground state.", "r²SCAN puts the magnetic metals Cr, Fe and Co too low in energy beside many of their compounds, so one that has been made can seem unstable, most of all where that element is among its competing phases.", "r²SCAN can give a metal moments that are too large, or that the real one lacks, and can choose the wrong order."], "caution": "The crystal's structure or ground state is in some doubt; see the notes after the results.", "values": {"curie_temperature_K": 234, "mean_field_temperature_K": 347, "curie_weiss_temperature_K": 347, "model_keeps_the_order": true, "magnon_bandwidth_meV": 176, "spin_wave_stiffness_meV_Å2": 304, "exchange_stiffness_pJ_per_m": 1.7, "mean_spins_with_what_they_induce_μB": {"Co": 1.4}, "chief_couplings": [{"pair": "Co–Co", "distance_Å": 3.26, "neighbours": 2, "J_meV": 20.8}, {"pair": "Co–Co", "distance_Å": 5.85, "neighbours": 8, "J_meV": 2.6}, {"pair": "Co–Co", "distance_Å": 6.51, "neighbours": 2, "J_meV": 9.1}, {"pair": "Co–Co", "distance_Å": 7.44, "neighbours": 8, "J_meV": 1.6}]}, "structure": {"cell": {"a": 7.945, "c": 3.256}, "sites": [["Zr", "8h", 0.2277, 0.418, 0], ["Co", "2a", 0, 0, 0]], "relaxed_in": "r²SCAN", "starting_structure": "a calculated one from the Alexandria database"}, "ground_state": {"method": "r²SCAN", "program": "dft", "energy_above_hull_meV_per_atom": 50, "magnetic_order": "ferromagnetic", "kind_of_order_is_decided_in_this_method": false}, "notes_on_the_results": {"notes": ["In this calculation it is a metal.", "All of one atom's couplings add up to: Co +89.8 meV. The model fades them out between 12 and 24 Å, and each sum is of the faded ones, though the chief couplings are given whole.", "In the model this order is stable against every small turn, so no spiral, canting or other order lies lower.", "The magnons are from linear spin-wave theory without anisotropy. Their stiffness is the geometric mean of three principal values that run from 150 to 1300 meV Å². The higher magnons would be broadened by the electrons' spin flips.", "The response is on a k-mesh of 1,029 points, with a smearing of 0.1 eV.", "A metal's distant couplings converge slowly. In our test on 142 metals of up to 16 atoms, by the force theorem, a k-mesh 1.5 times as fine, with the couplings faded out by 36 Å, changed the mean-field temperature by a median 1%. It changed those stiffnesses and magnon speeds that we would give as values by a median 3%, and one in ten by over 14%, and it reversed the order's stability against small turns in 9 of the metals.", "The remaining notes are on the crystal's structure and ground state.", "The magnetic order is undecided, since the lowest states are too close to rank with confidence."]}, "run_times": {"this_property": ["r²SCAN single point (5 atoms, 160 k-points, spin-polarised, light settings): 10 s on 4 vCPUs (Intel Xeon).", "r²SCAN single point with exchange couplings (5 atoms, 1,029 k-points, spin-polarised): 12 min on 4 vCPUs (Intel Xeon).", "UppASD, classical Heisenberg Monte Carlo temperature scan with the model's ground state and spin waves (1 spin and 273 couplings per cell, supercells of some thousands of spins): 4.5 min on 2 vCPUs (AMD EPYC).", "Together these used 59 vCPU-minutes."]}}